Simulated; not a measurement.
{"material": "amorphous SiO₂/largely crystalline HfO₂ with an oxide layer of 75% Ba and 25% Yb", "family": "dipole layers between amorphous silica and largely crystalline hafnia", "design": {"dopant": "Yb", "codopant": "Ba", "share": 75}, "added_cations_1e14_per_cm2": {"Ba": 5.44, "Yb": 1.81}, "method": "Learned potentials made this structure. NEP89 quenched the two films, and PET-MAD relaxed them, and then, with every mass set to 25 u, melted the middle of the stack at 5000 K, held it at 3200 K for 4.5 ps, cooled it to 1400 K in 9 ps and then to 100 K, and relaxed it. r²SCAN in VASP at 420 eV (PAW, Γ point, dipole correction) then relaxed it for up to 12 steps, towards 0.12 eV/Å. Atoms tagged 0 stayed where the potentials put them, and those tagged 2 moved as one body. A threshold shift is the vacuum step of a blank, which is the same stack with a layer of HfO₂, less this stack's. The learned potential is poor for open 4f shells, so it melted Lu in place of Yb, and only the DFT relaxation tells the two apart. There Yb is trivalent, with its 4f electrons held in the core, so their levels are left out of the gap. Our DFT code has no PAW file of Eu, Gd or Yb with 4f in the core, so VASP calculated these cells. The undoped ones are our DFT code's.", "check_against_measurements": "This method missed its check: for six elements, differences between mean shifts were 0.32 V off, where 0.25 was allowed and predicting no change gives 0.44. That supports a large change's direction, and not its size. The other quantities are unchecked. No measured shift was compared for Ba. No measured shift was compared for Yb.", "limits": "There is no silicon channel, gate metal or fixed charge, and the layer was put at the interface by hand. The potentials have no explicit long-range electrostatics. PET-MAD's energies favour large dipoles more than r²SCAN's do, so it probably exaggerates differences between layers. The slab's free faces can set its gap. The melt's height is fixed by an assumed volume for each oxide, which the added thickness mostly repeats.", "note": "This is one small glass. Its step scatters from glass to glass by 0.6 to 1.2 V, depending on the layer, so only the mean of many is a prediction. A state's shares are of its weight inside VASP's PAW spheres, and another division would give other shares.", "zero_of_the_shifts": "The blank only adds HfO₂ to HfO₂, which should shift nothing, yet its vacuum step lies 0.26 ± 0.05 V from that of the stack with no layer, for an unknown cause. So the zero of these shifts is unsure by about that much, and those from the blank were mostly more negative than the measured ones.", "threshold_shift_of_all_cells_V": {"mean": -1.179, "standard_error": 0.086, "cells": 127, "mean_from_the_stack_with_no_layer": -0.911}, "r2SCAN": {"vacuum_step_hafnia_less_silica_eV": 0.236, "slab_gap_eV": 3.957, "highest_filled_state_shares": {"O": 0.93, "Si": 0.0, "Hf": 0.07, "Yb": 0.0, "Ba": 0.0}, "lowest_empty_state_shares": {"O": 0.56, "Si": 0.25, "Hf": 0.05, "Yb": 0.06, "Ba": 0.08}, "threshold_shift_V": -2.235, "largest_force_left_eV_per_angstrom": 0.265, "dopants": {"Ba": {"effective_coordination_number": 6.14, "oxygen_bond_angstrom": 2.742, "share_of_its_oxygens_on_Si": 0.65, "share_of_its_oxygens_on_Hf": 0.39}, "Yb": {"effective_coordination_number": 5.64, "oxygen_bond_angstrom": 2.191, "share_of_its_oxygens_on_Si": 0.33, "share_of_its_oxygens_on_Hf": 0.67}}, "Si_O_Si_bridges": 43, "oxygens_on_one_Si": 10, "O_O_bonds": 0}, "HSE06_on_that_structure": {"slab_gap_eV": 4.887}, "structure_from_the_learned_potentials": {"cell_angstrom": [10.5, 10.5, 29.0], "elements": "O O O O Si O O Si O O O Si O O Si O O Si O O O O O O O O O O Si O Si O Si O O Si O Si O O O O Si O Si O O Si O O Si Si Si O O Si O O O O O Si Si O Si Si O Si Si Si O O O O O O O O O O O Hf Hf O Hf Hf O O O O O O O O O O O O O Hf O Hf O Hf O O O Hf O O O O Hf O O O O O Hf O Hf O Hf Hf Hf Hf Hf Hf Hf Hf O O O Hf Hf O O Hf O O O Hf O Hf O O Yb Ba O O Ba Ba Ba O Yb O O Ba O Ba O", "tags": "10111101010011110011001101001001100010001001010101010111000000010100100111211111222121211122212122222212121112221111221211211111212212222222111211111111111111111", "positions_angstrom": [[1.126, 2.022, 9.708], [8.316, 8.392, 5.319], [5.781, 9.368, 10.262], [4.435, 5.27, 12.076], [6.377, 1.76, 11.399], [8.433, 6.038, 12.556], [6.318, 6.711, 5.14], [3.934, 1.595, 14.62], [1.421, 1.264, 5.394], [5.403, 0.622, 12.221], [6.534, 1.057, 5.819], [5.37, 5.598, 5.832], [3.934, 0.776, 10.179], [4.441, 4.944, 9.398], [7.195, 8.807, 10.95], [1.213, 4.582, 10.661], [9.181, 1.003, 5.46], [1.27, 0.757, 8.691], [7.783, 9.152, 12.375], [9.465, 1.181, 14.06], [0.269, 9.429, 5.595], [5.67, 9.144, 5.627], [6.738, 7.241, 10.922], [3.336, 7.339, 9.111], [2.613, 5.385, 7.435], [6.8, 4.766, 10.734], [7.86, 4.992, 7.996], [8.038, 2.604, 7.177], [5.154, 4.551, 10.83], [3.978, 0.631, 5.595], [2.709, 4.539, 6.051], [8.993, 6.117, 9.982], [3.769, 0.799, 11.827], [3.137, 3.019, 6.348], [5.168, 0.045, 7.892], [8.206, 8.943, 8.219], [1.198, 9.936, 9.666], [0.126, 0.5, 5.978], [1.202, 4.577, 5.458], [2.591, 0.856, 7.764], [5.342, 2.314, 14.757], [9.595, 8.329, 7.64], [6.825, 8.054, 5.901], [5.29, 2.962, 11.29], [2.78, 1.459, 6.263], [6.525, 1.254, 9.85], [8.992, 4.563, 5.657], [7.755, 5.984, 11.13], [10.44, 6.802, 5.666], [2.676, 2.286, 15.4], [10.389, 5.257, 6.139], [1.013, 9.87, 11.338], [3.793, 6.082, 8.276], [10.323, 2.8, 11.965], [9.491, 3.558, 9.593], [9.464, 1.498, 12.523], [3.939, 5.173, 5.163], [8.042, 10.459, 7.653], [7.034, 8.044, 7.53], [0.086, 0.824, 7.59], [4.993, 6.322, 7.232], [9.786, 8.22, 6.025], [7.77, 4.099, 6.646], [8.346, 8.979, 9.799], [9.235, 4.966, 8.866], [5.321, 0.232, 9.47], [6.305, 4.276, 5.988], [5.329, 0.082, 6.269], [0.35, 3.268, 10.457], [7.97, 1.132, 6.542], [10.423, 5.112, 7.774], [0.662, 8.368, 11.794], [9.893, 4.579, 19.713], [1.333, 2.9, 18.679], [5.737, 7.418, 23.806], [9.736, 7.384, 20.16], [3.974, 3.612, 20.212], [7.592, 9.732, 17.158], [1.75, 0.073, 19.512], [0.657, 4.284, 16.425], [8.499, 2.167, 22.044], [1.779, 9.164, 23.432], [4.366, 0.415, 22.333], [4.176, 0.501, 20.267], [9.613, 3.917, 22.333], [10.034, 3.54, 17.826], [5.778, 5.662, 21.85], [4.836, 4.257, 17.432], [2.917, 5.286, 15.483], [0.506, 6.293, 14.158], [8.179, 7.413, 23.858], [2.927, 0.415, 23.857], [3.25, 5.665, 22.044], [3.736, 2.012, 18.197], [0.486, 7.417, 23.804], [6.956, 1.799, 18.748], [5.737, 3.914, 23.808], [0.529, 9.163, 21.847], [2.927, 3.914, 23.86], [1.779, 5.664, 23.432], [8.178, 0.414, 23.856], [7.031, 9.164, 23.433], [8.894, 8.063, 15.192], [1.779, 2.163, 23.432], [4.792, 7.04, 17.072], [0.527, 5.665, 21.846], [2.549, 5.56, 18.509], [3.482, 9.247, 19.559], [1.803, 7.936, 19.673], [3.25, 2.166, 22.044], [8.501, 9.164, 22.043], [8.499, 5.666, 22.042], [8.034, 5.553, 19.266], [9.568, 1.685, 17.351], [4.418, 7.485, 20.069], [7.525, 7.087, 18.232], [8.178, 3.916, 23.86], [5.777, 2.157, 21.85], [1.273, 6.296, 15.922], [0.527, 2.156, 21.848], [5.402, 2.982, 18.891], [9.391, 0.254, 20.162], [7.03, 2.163, 23.434], [4.556, 6.013, 18.676], [4.019, 8.538, 15.895], [0.863, 6.141, 19.518], [2.642, 1.962, 19.881], [8.8, 8.083, 17.116], [4.364, 3.916, 22.336], [8.385, 0.552, 18.409], [2.927, 7.414, 23.858], [5.778, 9.163, 21.85], [3.735, 9.52, 17.696], [9.616, 0.416, 22.331], [7.03, 5.665, 23.434], [3.25, 9.165, 22.043], [0.487, 3.917, 23.802], [4.365, 7.417, 22.333], [5.737, 0.416, 23.806], [0.486, 0.415, 23.804], [4.961, 7.785, 14.346], [0.229, 9.25, 19.788], [0.002, 6.646, 17.68], [9.616, 7.416, 22.331], [3.303, 1.813, 12.997], [3.957, 10.486, 14.979], [2.755, 3.675, 17.035], [1.907, 4.17, 13.224], [7.846, 1.766, 12.065], [2.09, 8.156, 15.796], [4.146, 7.757, 11.958], [5.561, 5.257, 15.016], [0.956, 7.131, 9.495], [8.278, 4.464, 17.672], [9.596, 7.612, 13.272], [10.056, 9.442, 17.914], [6.207, 4.861, 19.45], [7.103, 0.108, 14.585], [2.551, 10.164, 11.937], [1.37, 0.267, 16.472], [10.27, 0.321, 11.691]]}, "structure_after_r2SCAN": {"cell_angstrom": [10.5, 10.5, 29.0], "elements": "O O O O Si O O Si O O O Si O O Si O O Si O O O O O O O O O O Si O Si O Si O O Si O Si O O O O Si O Si O O Si O O Si Si Si O O Si O O O O O Si Si O Si Si O Si Si Si O O O O O O O O O O O Hf Hf O Hf Hf O O O O O O O O O O O O O Hf O Hf O Hf O O O Hf O O O O Hf O O O O O Hf O Hf O Hf Hf Hf Hf Hf Hf Hf Hf O O O Hf Hf O O Hf O O O Hf O Hf O O Yb Ba O O Ba Ba Ba O Yb O O Ba O Ba O", "tags": "10111101010011110011001101001001100010001001010101010111000000010100100111211111222121211122212122222212121112221111221211211111212212222222111211111111111111111", "positions_angstrom": [[1.139, 2.044, 9.689], [8.316, 8.392, 5.319], [5.714, 9.458, 10.257], [4.43, 5.509, 11.997], [6.346, 1.91, 11.349], [8.472, 6.272, 12.534], [6.318, 6.711, 5.14], [3.916, 2.2, 14.38], [1.421, 1.264, 5.394], [5.323, 0.826, 12.168], [6.534, 1.057, 5.819], [5.37, 5.598, 5.832], [3.89, 0.898, 10.12], [4.459, 4.972, 9.359], [7.128, 8.911, 10.913], [1.194, 4.667, 10.537], [9.181, 1.003, 5.46], [1.27, 0.757, 8.691], [7.732, 9.36, 12.3], [9.515, 1.294, 13.967], [0.269, 9.429, 5.595], [5.67, 9.144, 5.627], [6.709, 7.346, 10.918], [3.316, 7.354, 9.085], [2.613, 5.385, 7.435], [6.813, 4.891, 10.767], [7.86, 4.992, 7.996], [8.038, 2.604, 7.177], [5.162, 4.706, 10.816], [3.978, 0.631, 5.595], [2.709, 4.539, 6.051], [8.985, 6.153, 9.952], [3.699, 1.068, 11.764], [3.137, 3.019, 6.348], [5.168, 0.045, 7.892], [8.206, 8.943, 8.219], [1.217, 9.959, 9.658], [0.126, 0.5, 5.978], [1.202, 4.577, 5.458], [2.591, 0.856, 7.764], [5.356, 2.853, 14.462], [9.595, 8.329, 7.64], [6.825, 8.054, 5.901], [5.29, 3.112, 11.188], [2.78, 1.459, 6.263], [6.505, 1.326, 9.823], [8.992, 4.563, 5.657], [7.768, 6.115, 11.126], [10.44, 6.802, 5.666], [2.691, 3.012, 15.111], [10.389, 5.257, 6.139], [0.99, 10.02, 11.311], [3.793, 6.082, 8.276], [10.354, 2.901, 11.93], [9.484, 3.552, 9.579], [9.432, 1.629, 12.429], [3.939, 5.173, 5.163], [8.042, 10.459, 7.653], [7.034, 8.044, 7.53], [0.086, 0.824, 7.59], [4.993, 6.322, 7.232], [9.786, 8.22, 6.025], [7.77, 4.099, 6.646], [8.317, 9.018, 9.793], [9.235, 4.966, 8.866], [5.278, 0.323, 9.457], [6.305, 4.276, 5.988], [5.329, 0.082, 6.269], [0.378, 3.314, 10.412], [7.97, 1.132, 6.542], [10.423, 5.112, 7.774], [0.663, 8.532, 11.778], [9.885, 5.48, 19.473], [1.302, 3.848, 18.41], [5.813, 8.473, 23.361], [9.856, 8.443, 19.76], [3.917, 4.701, 19.801], [7.643, 10.497, 16.93], [1.909, 1.02, 19.138], [0.684, 5.025, 16.088], [8.576, 3.222, 21.598], [1.856, 10.219, 22.987], [4.442, 1.47, 21.888], [4.299, 1.553, 19.862], [9.69, 4.972, 21.888], [10.044, 4.42, 17.534], [5.854, 6.716, 21.405], [4.856, 5.009, 17.22], [2.973, 6.049, 15.182], [0.532, 6.911, 13.99], [8.255, 8.468, 23.413], [3.003, 1.47, 23.411], [3.327, 6.72, 21.599], [3.696, 2.897, 17.906], [0.562, 8.472, 23.359], [7.02, 2.64, 18.383], [5.813, 4.969, 23.362], [0.606, 10.218, 21.402], [3.004, 4.969, 23.415], [1.855, 6.719, 22.987], [8.255, 1.469, 23.411], [7.108, 10.218, 22.988], [8.765, 8.591, 15.071], [1.856, 3.217, 22.987], [4.712, 7.692, 16.905], [0.604, 6.72, 21.401], [2.49, 6.407, 18.154], [3.626, 10.215, 19.205], [1.904, 8.895, 19.216], [3.326, 3.221, 21.598], [8.578, 10.219, 21.598], [8.575, 6.721, 21.597], [8.002, 6.348, 19.051], [9.576, 2.6, 16.958], [4.449, 8.406, 19.713], [7.52, 7.952, 18.142], [8.254, 4.971, 23.414], [5.854, 3.212, 21.405], [1.324, 7.014, 15.721], [0.603, 3.211, 21.403], [5.403, 3.697, 18.693], [9.543, 1.272, 19.728], [7.106, 3.218, 22.989], [4.494, 6.702, 18.553], [3.988, 9.212, 15.762], [0.896, 7.113, 19.204], [2.579, 2.913, 19.545], [8.824, 8.834, 16.984], [4.441, 4.971, 21.891], [8.456, 1.42, 18.035], [3.004, 8.469, 23.412], [5.854, 10.217, 21.404], [4.133, 10.36, 17.393], [9.692, 1.47, 21.886], [7.107, 6.719, 22.989], [3.326, 10.22, 21.598], [0.563, 4.972, 23.357], [4.442, 8.472, 21.888], [5.814, 1.471, 23.36], [0.563, 1.47, 23.359], [5.088, 8.564, 14.238], [0.382, 10.254, 19.357], [0.007, 7.44, 17.381], [9.692, 8.47, 21.886], [3.236, 2.256, 12.748], [3.832, 11.107, 14.738], [2.773, 4.447, 16.754], [1.807, 4.689, 13.172], [7.824, 1.919, 12.02], [2.059, 8.899, 15.608], [4.039, 7.987, 12.033], [5.729, 5.928, 15.026], [0.95, 7.176, 9.537], [8.318, 5.397, 17.373], [9.444, 8.018, 13.187], [10.119, 10.313, 17.516], [6.249, 5.542, 19.19], [6.878, 0.37, 14.472], [2.456, 10.457, 11.954], [0.978, 0.979, 15.586], [10.184, 0.426, 11.58]]}, "run_times": ["melt and quench of 2 cells with the learned potential PET-MAD, 64 runs (161 atoms): 2,278 to 5,481 s each on 4 vCPUs (AMD EPYC, Intel Xeon).", "r²SCAN relaxation in VASP, 127 runs (161 atoms): 1,347 to 9,140 s each on 16 vCPUs (AMD EPYC, Intel Xeon).", "HSE06 single point in VASP, 4 runs (161 atoms): 1,898 to 2,344 s each on 16 vCPUs (AMD EPYC)."]}